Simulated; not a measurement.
{"series": "Capture at the (0/-1) level of N_i in 4H-SiC, alone and with a neighbouring defect", "what_changes": "the neighbour", "about": "These values are gathered from the members' own records, and the series may have further members that aren't given here. A pair of members is compared in the methods that have both. The methods disagree on it if two put it in opposite orders, each by more than any stated margin, and it's otherwise too close to tell if one is within that margin. Signs are counted likewise. A percentage is null where the mean size is within the margin. Agreement between methods doesn't show that they're right.", "quantities": [{"quantity": "the level above the valence band, in eV", "methods_and_checks": ["DFT, in supercells of 120 to 224 sites, with the screened hybrid HSE06, r²SCAN with 1/ε∞ of exact exchange (DD-r²SCAN), the middle-range hybrid HISS and plain r²SCAN. Each has its own band edges and its own curves, along the line between the two charges' minima. A small v is a vacancy. HSE06's levels passed their lab check, missing 55 measured ones, mostly in Si, Ge and GaN, by 0.13 eV on average (10% of the gap), while HISS's and r²SCAN's failed it. HSE06's differences within a host missed by 0.14 eV, nearly their own mean size, its only three in oxides were about 0.4 eV too shallow, and no gate oxide or silicon nitride was checked."], "members": [{"member": "C_i–N_i", "note": "0 is never the stable charge.", "HSE06": 2.5, "DD-r²SCAN": 2.69, "HISS": 2.9, "r²SCAN": 2.13}, {"member": "N_i–O_i", "note": "0 is never the stable charge.", "HSE06": 1.28, "DD-r²SCAN": 1.42, "HISS": 1.47, "r²SCAN": 0.97}], "agreement": {"margin": 0.03, "all methods": {"on_each_member's_sign": {"agree": 2, "disagree": 0}, "on_each_pair's_order": {"agree": 1, "disagree": 0}}, "DD-r²SCAN against HSE06": {"on_each_member's_sign": {"agree": 2, "disagree": 0}, "on_each_pair's_order": {"agree": 1, "disagree": 0}, "mean_difference": 0.165, "mean_absolute_difference_as_percent_of_the_mean_size": 8.7, "mean_absolute_difference_in_changes_between_members_as_percent_of_their_mean_size": 4.1}, "HISS against HSE06": {"on_each_member's_sign": {"agree": 2, "disagree": 0}, "on_each_pair's_order": {"agree": 1, "disagree": 0}, "mean_difference": 0.295, "mean_absolute_difference_as_percent_of_the_mean_size": 15.6, "mean_absolute_difference_in_changes_between_members_as_percent_of_their_mean_size": 17.2}, "r²SCAN against HSE06": {"on_each_member's_sign": {"agree": 2, "disagree": 0}, "on_each_pair's_order": {"agree": 1, "disagree": 0}, "mean_difference": -0.34, "mean_absolute_difference_as_percent_of_the_mean_size": 18.0, "mean_absolute_difference_in_changes_between_members_as_percent_of_their_mean_size": 4.9}}}, {"quantity": "the mean of the two charges' relaxation energies, in eV", "methods_and_checks": ["DFT, in supercells of 120 to 224 sites, with the screened hybrid HSE06, r²SCAN with 1/ε∞ of exact exchange (DD-r²SCAN), the middle-range hybrid HISS and plain r²SCAN. Each has its own band edges and its own curves, along the line between the two charges' minima. A small v is a vacancy. These missed their lab check: 20 in HSE06, mostly in GaN, were too large by 0.17 eV on average (53% of their mean), as an offset and not a factor, though changes within a host were good to 28%."], "members": [{"member": "C_i–N_i", "note": "0 is never the stable charge.", "HSE06": 0.72, "DD-r²SCAN": 0.77, "HISS": 0.84, "r²SCAN": 0.67}, {"member": "N_i–O_i", "note": "0 is never the stable charge.", "HSE06": 0.52, "DD-r²SCAN": 0.53, "HISS": 0.59, "r²SCAN": 0.46}], "agreement": {"margin": 0.03, "all methods": {"on_each_member's_sign": {"agree": 2, "disagree": 0}, "on_each_pair's_order": {"agree": 1, "disagree": 0}}, "DD-r²SCAN against HSE06": {"on_each_member's_sign": {"agree": 2, "disagree": 0}, "on_each_pair's_order": {"agree": 1, "disagree": 0}, "mean_difference": 0.03, "mean_absolute_difference_as_percent_of_the_mean_size": 4.8, "mean_absolute_difference_in_changes_between_members_as_percent_of_their_mean_size": 20.0}, "HISS against HSE06": {"on_each_member's_sign": {"agree": 2, "disagree": 0}, "on_each_pair's_order": {"agree": 1, "disagree": 0}, "mean_difference": 0.095, "mean_absolute_difference_as_percent_of_the_mean_size": 15.3, "mean_absolute_difference_in_changes_between_members_as_percent_of_their_mean_size": 25.0}, "r²SCAN against HSE06": {"on_each_member's_sign": {"agree": 2, "disagree": 0}, "on_each_pair's_order": {"agree": 1, "disagree": 0}, "mean_difference": -0.055, "mean_absolute_difference_as_percent_of_the_mean_size": 8.9, "mean_absolute_difference_in_changes_between_members_as_percent_of_their_mean_size": 5.0}}}, {"quantity": "the classical barrier to capturing an electron, in eV, where the level is in the gap and the curves give one under 2.5", "methods_and_checks": ["DFT, in supercells of 120 to 224 sites, with the screened hybrid HSE06, r²SCAN with 1/ε∞ of exact exchange (DD-r²SCAN), the middle-range hybrid HISS and plain r²SCAN. Each has its own band edges and its own curves, along the line between the two charges' minima. A small v is a vacancy. These missed their lab check: half of 16 in HSE06 were 0.12 to 2.3 eV where the measured activation energy is under 0.09, so a high one doesn't show that the real capture is slow."], "members": [{"member": "C_i–N_i", "note": "0 is never the stable charge.", "HSE06": 0.0, "DD-r²SCAN": 0.03, "HISS": 0.01, "r²SCAN": 0.01}, {"member": "N_i–O_i", "note": "0 is never the stable charge."}]}, {"quantity": "the classical barrier to capturing a hole, in eV, where the level is in the gap and the curves give one under 2.5", "methods_and_checks": ["DFT, in supercells of 120 to 224 sites, with the screened hybrid HSE06, r²SCAN with 1/ε∞ of exact exchange (DD-r²SCAN), the middle-range hybrid HISS and plain r²SCAN. Each has its own band edges and its own curves, along the line between the two charges' minima. A small v is a vacancy. These missed their lab check: half of 16 in HSE06 were 0.12 to 2.3 eV where the measured activation energy is under 0.09, so a high one doesn't show that the real capture is slow."], "members": [{"member": "C_i–N_i", "note": "0 is never the stable charge. HSE06's, DD-r²SCAN's, HISS's and r²SCAN's rest on an extended curve."}, {"member": "N_i–O_i", "note": "0 is never the stable charge. HSE06's, DD-r²SCAN's, HISS's and r²SCAN's rest on an extended curve."}]}]}